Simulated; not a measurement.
{"title": "Ga(CH₃)₂* → GaCH₃* + CH₃(g), at a surface As atom on AlAs(110)", "sort": "desorption of a radical", "process": "epitaxy on AlAs from the vapour, or its doping, pretreatment or contamination", "equation": "Ga(CH₃)₂* → GaCH₃* + CH₃(g)", "surface": "AlAs(110): unreconstructed, and the face of cleavage rather than the usual one of growth. It is clean but for the reacting site. The site is two bonded surface atoms (Al and As), of which the first bears CH₃ and the second Ga(CH₃)₂. The step takes place at the second of those two atoms. In the equation, * marks a group on the surface.", "series": [{"series": "desorption of a radical, as the crystal changes (reaction: Ga(CH₃)₂* → GaCH₃* + CH₃(g); face: (110); cover of the other sites: none; group's atom: the anion; other atom's group: CH₃)", "what_changes": "the crystal", "here": "AlAs, at a surface As atom"}, {"series": "desorption of a radical, as the reaction changes (crystal: AlAs; face: (110); cover of the other sites: none; other atom's group: CH₃; at a surface As atom)", "what_changes": "the reaction", "here": "Ga(CH₃)₂* → GaCH₃* + CH₃(g)"}], "method": {"slab": "The slab has 5 atomic layers, and was built at the bulk's r²SCAN+rVV10 lattice constants. Its lowest layer is held, as is the underside's ending of H. The top's reconstruction and cover were chosen, and weren't tested against others. For this record DFT relaxed all but the 24 held atoms of the slab's 85 (Al₃₀GaAs₃₀C₃H₂₁), in a periodic cell of 12.02 by 11.33 Å at 90° (1.36 nm²) that is 27.5 Å high.", "dft": "Plane-wave PAW DFT in our DFT code, with a cutoff of 510 eV (around which the plane waves fade out), a 2×2 mesh of k-points shifted from Γ by 0.5 and 0.5 of a step, Gaussian smearing of 0.02 eV and a dipole correction. Each gas is one molecule in a box, at the same cutoff. Structures were converged on r²SCAN+rVV10's own forces, to 0.03 eV/Å unless a doubt says otherwise, by our optimiser, in which a learned potential only chooses the next point. Each energy is then a single point with a search for lower electronic states, magnetic ones included. The values in HSE06-D3(BJ), rev-vdW-DF2, RPBE and ωB97M-V are such single points on r²SCAN+rVV10's structures, and not those methods' own minima or saddles. RPBE has no dispersion term, so can put a state that dispersion binds, as it does a large adsorbed molecule, far too high.", "search": "Where a state's sites or forms were searched, that was done with the potential PET-MAD (PET-MAD-S 1.6, learned from r²SCAN without spin), with D3(BJ) added. DFT relaxed the lowest few, and its lowest is given, passing over any that were seen to have split or swapped atoms. A lower form may exist.", "warnings": "The optimiser's points go through the program's interface for dynamics, which can warn of a trajectory's energy whenever the search jumps to an unrelated structure. A real change of electronic state at a given structure shows against its single point, and is then listed as a doubt."}, "known_errors": ["Too few measurements were found to check this sort of step. Against the measured barrier to methyl's desorption from GaAs(001), whose face and coverage needn't be ours, r²SCAN+rVV10 was 0.37 eV too low (19% of its size). On the same structures the error was 0.26 eV (13%) in HSE06-D3(BJ), 0.36 eV (18%) in rev-vdW-DF2, 0.74 eV (38%) in RPBE.", "On our structures, mostly of non-metals, VASP's single points repeated 133 of r²SCAN+rVV10's barriers to 0.008 eV on average (1% of their mean size), and 159 reaction energies to 0.012 eV (1%). A finer k-mesh moved such values by under 0.01 eV on average (under 1%), and by 0.17 eV at most.", "Energies are electronic ones, extrapolated to no smearing, with no zero-point, thermal or entropy terms and no spin–orbit coupling. They hold for this slab and coverage, and the slab's size wasn't varied for this case."], "doubts": ["Some of these results are doubtful; see the notes after them."], "values": [{"quantity": "desorption energy", "definition": "The energy that it takes to break the Ga–C bond and carry the radical to the gas, with the surface relaxed before and after. No path between the two was calculated.", "eV": {"r²SCAN+rVV10": 2.67, "HSE06-D3(BJ)": 2.92, "rev-vdW-DF2": 2.68, "RPBE": 2.06}, "agreement": "The slab's 3 methods with dispersion agree on the sign, and span 0.25 eV, or 9% of r²SCAN+rVV10's value. RPBE, without dispersion, has the same sign as r²SCAN+rVV10."}], "states": {"about": "All of these are r²SCAN+rVV10's, unless a key names another method. An atom's number is its place in the cell, and a bonded neighbour is any atom within about 1.3 times the sum of the covalent radii, which at a saddle can be a mere contact. Atoms' moments are Hirshfeld's. A slab's gap and edges are those of the whole thin slab at its k-points, surface states and underside included, so they aren't the material's own. Those points omit Γ, so they can overstate even the slab's gap, and serve only to compare states. Where a molecule has no bound empty level, its LUMO is a state of its box. The dipole is the whole cell's, and is positive where its positive end is on top.", "each": [{"state": "the surface before", "formula": "Al₃₀GaAs₃₀C₃H₂₁", "forms_relaxed_by_dft": 2, "bonded_neighbours_Å": {"Ga77": "C78 1.96, C82 1.96, As4 2.42", "C78": "H80 1.09, H81 1.09, H79 1.09, Ga77 1.96"}, "bader_charges_e": {"Ga77": 1.15, "C78": -0.44}, "gap_eV": {"r²SCAN+rVV10": 1.92, "HSE06-D3(BJ)": 2.28}, "band_edges_from_the_vacuum_eV": {"r²SCAN+rVV10": {"highest_filled": -5.36, "lowest_empty": -3.44}, "HSE06-D3(BJ)": {"highest_filled": -5.58, "lowest_empty": -3.31}}, "dipole_e_Å": 0.36, "positions_Å": "As4 2.03 4.16 15.27; Ga77 1.92 2.24 16.74; C78 3.64 1.57 17.39; H79 3.97 2.21 18.22; H80 3.55 0.55 17.77; H81 4.43 1.65 16.64; C82 0.20 1.52 17.35"}, {"state": "the surface after", "formula": "Al₃₀GaAs₃₀C₂H₁₈", "forms_relaxed_by_dft": 2, "bonded_neighbours_Å": {"Ga77": "C78 1.97, As4 2.56, As6 2.75, Al1 2.98"}, "bader_charges_e": {"Ga77": 0.69}, "moments_muB": {"cell": 1.0, "Ga77": 0.3, "Al1": 0.19}, "gap_eV": {"r²SCAN+rVV10": 0.9, "HSE06-D3(BJ)": 1.2}, "band_edges_from_the_vacuum_eV": {"r²SCAN+rVV10": {"highest_filled": -5.28, "lowest_empty": -4.38}, "HSE06-D3(BJ)": {"highest_filled": -5.47, "lowest_empty": -4.27}}, "dipole_e_Å": 0.24, "positions_Å": "Al1 0.01 -0.16 15.04; As4 1.90 3.97 15.36; As6 -1.91 3.98 15.39; Ga77 0.14 2.46 16.44; C78 -0.03 2.42 18.40"}, {"state": "CH₃ in the gas", "formula": "CH₃", "bonded_neighbours_Å": {"C1": "H4 1.08, H3 1.08, H2 1.08"}, "bader_charges_e": {"C1": -0.1}, "moments_muB": {"molecule": 1.0, "C1": 0.82}, "homo_lumo_gap_eV": {"r²SCAN+rVV10": 3.84, "HSE06-D3(BJ)": 4.4}}]}, "notes_on_the_results": {"doubts": ["As DFT relaxed the state “the surface after”, Al1–Ga77 and As6–Ga77 formed."]}, "run_times": ["relaxations with the learned potential PET-MAD and D3(BJ), 2 runs (81 to 85 atoms): 50 to 74 s each on 8 vCPUs (AMD EPYC).", "r²SCAN+rVV10 relaxation in our DFT code, with the learned potential PET-MAD choosing the steps, 4 runs (81 to 85 atoms): 290 to 1,184 s each on 16 vCPUs (Intel Xeon 6975P-C, Intel Xeon Platinum 8124M, Intel Xeon Platinum 8259CL).", "r²SCAN+rVV10 single point in our DFT code, with a search for lower electronic states, 4 runs (81 to 85 atoms): 99 to 318 s each on 16 vCPUs (AMD EPYC, Intel Xeon).", "rev-vdW-DF2 single point in our DFT code, with a search for lower electronic states, 2 runs (81 to 85 atoms): 95 to 152 s each on 16 vCPUs (AMD EPYC, Intel Xeon).", "RPBE single point in our DFT code, with a search for lower electronic states, 2 runs (81 to 85 atoms): 114 to 167 s each on 16 vCPUs (AMD EPYC, Intel Xeon).", "HSE06-D3(BJ) single point in our DFT code, with a search for lower electronic states, 2 runs (81 to 85 atoms): 718 to 2,237 s each on 16 vCPUs (Intel Xeon).", "ωB97M-V single point in our DFT code, with a search for lower electronic states (85 atoms): 2,287 s on 16 vCPUs (AMD EPYC).", "r²SCAN+rVV10 relaxation of a molecule in our DFT code, with the learned potential PET-MAD choosing the steps (4 atoms): 38 s on 8 vCPUs (AMD EPYC).", "r²SCAN+rVV10 single point of a molecule in our DFT code, with a search for lower electronic states (4 atoms): 19 s on 8 vCPUs (AMD EPYC).", "rev-vdW-DF2 single point of a molecule in our DFT code, with a search for lower electronic states (4 atoms): 12 s on 8 vCPUs (AMD EPYC).", "RPBE single point of a molecule in our DFT code, with a search for lower electronic states (4 atoms): 8 s on 8 vCPUs (AMD EPYC).", "HSE06-D3(BJ) single point of a molecule in our DFT code, with a search for lower electronic states (4 atoms): 12 s on 8 vCPUs (AMD EPYC).", "ωB97M-V single point of a molecule in our DFT code, with a search for lower electronic states (4 atoms): 27 s on 8 vCPUs (AMD EPYC)."]}